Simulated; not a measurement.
{"formula": "Y3AgZn8", "space_group": "R3m", "property": "optical response and colour of a metal", "method": {"name": "r²SCAN", "program": "dft", "known_error": "In our tests on 21 metals, its reflectance near 633 nm missed the measured one by 4 percentage points in the median, but by 19 to 28 in copper, TiN and AuAl₂, and in an earlier test by 38 in VN."}, "notes": ["The spectrum is that of independent particles, without local fields or spin–orbit coupling. The free electrons' damping isn't calculated, but taken as 0.1 eV. The transitions between bands are smeared by 0.1 eV, and their lifetimes, which would smooth peaks and dips, are left out.", "A reflectance is a flat surface's at normal incidence, and the colour is that of its mirror reflection in daylight. They and ε are means over polarisations. The film is free-standing and has that mean ε, and the sunlight is AM1.5G. The sphere is far smaller than the wavelength, and a value for a range is a mean over photon energy.", "The lowest plasmon is taken as the first energy at which ε₁ rises through zero with an ε₂ under 2, or under 5 if that zero is sharp. The strongest peak of energy loss can lie far higher. Over 8 eV ε₁ often grazes zero, so the plasmon can be many eV wide, and another zero could have counted. Its energy hasn't been tested against measurement."], "values": {"unscreened_plasma_energy_of_free_electrons_eV": 3.33, "least_unscreened_plasma_energy_over_polarisations_eV": 2.97, "polarisation_of_plasmon_and_onset": "across c", "lowest_plasmon_eV": 12.19, "interband_onset_eV": null, "reflectance_percent": {"450 nm": 58, "550 nm": 60, "633 nm": 65, "650 nm": 65}, "permittivity_at_633_nm": {"ε1": -10, "ε2": 21}, "interband_ε2": {"0.5 eV": 116, "0.75 eV": 68, "1 eV": 55, "1.25 eV": 35, "1.5 eV": 23, "2 eV": 20, "3 eV": 12, "5 eV": 7.4}, "plasmonic_quality_−ε1/ε2_at_633_nm": 0.49, "colour_CIELAB": {"L*": 82, "a*": 4, "b*": 4, "C*": 5}, "sunlight_absorbed_by_an_opaque_piece_percent": 34, "daylight_through_a_10_nm_film_percent": 26, "width_of_hyperbolic_range_eV": 0.0, "absorption_of_a_small_sphere_in_water_um2_per_um3": {"400 to 700 nm": 17, "700 to 1350 nm": 4.3}, "mean_interband_ε2_from_800_to_2500_nm": 54}, "structure": {"cell": {"a": 5.317, "c": 26.419}, "sites": [["Y", "3a", 0, 0, 0], ["Y", "3a", 0, 0, 0.1267], ["Y", "3a", 0, 0, 0.5103], ["Ag", "3a", 0, 0, 0.6297], ["Zn", "3a", 0, 0, 0.3152], ["Zn", "3a", 0, 0, 0.8173], ["Zn", "9b", 0.1659, 0.8341, 0.399], ["Zn", "9b", 0.1662, 0.8338, 0.9]], "relaxed_in": "r²SCAN", "starting_structure": "a calculated one from the Alexandria database"}, "ground_state": {"method": "r²SCAN", "program": "dft", "energy_above_hull_meV_per_atom": 74, "magnetic_order": "none"}, "notes_on_the_results": {"notes": ["The free electrons' plasma energy is 3.33 eV (3.5 across c and 3.0 along c). The plasmon is given for light polarised across c, where the crystal conducts best. With the transitions between bands, the lowest plasmon lies at 12.19 eV, where that polarisation's ε₁ rises through zero and ε₂, with the free electrons' part, is 0.72.", "For light polarised across c, the ε₂ of the transitions between bands is already over 1 at 0.3 eV, the lowest energy that is looked at, so no onset is given. A clear window, in which it stays under 1 just above the plasmon, is looked for only where the plasmon lies under 5 eV.", "The absorption of a small sphere of it in water has no strong, clear peak between 0.5 and 5 eV, but rises to 71 μm² per μm³ by 5 eV. The sphere's plasmon needs ε₁ near −3.5 and a small ε₂."]}, "run_times": {"this_property": ["r²SCAN single point with independent-particle optics (12 atoms, 256 k-points, 155 bands, k·p interpolation between the k-points): 1.9 min on 4 vCPUs (AMD EPYC)."]}}